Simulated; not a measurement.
{"formula": "Ba2DyNbO6", "space_group": "Fm-3m", "property": "phonon spectrum", "method": {"name": "harmonic phonons by finite displacements in r²SCAN", "program": "Our DFT code for the forces and phonopy 4.13 for the interpolation, with our own scripts for the force constants and sums", "known_error": "In our tests of r²SCAN, 11 of 136 crystals with a measured structure had an imaginary mode, and in 7 crystals whose lowest mode was at 20i to 73i cm⁻¹, VASP's lay within 9 cm⁻¹ of it."}, "notes": ["The force constants are from frozen waves at 8 distinct wavevectors, on a superlattice that is at least 23 Å across.", "The LO–TO splitting is from Born charges and ε∞ found by perturbation theory in our DFT code with r²SCAN.", "The zone's boundary is listed only where a wave doubles the cell.", "The dispersion's lines are in the reciprocal axes of the conventional cell, and run from Γ up to the wave that doubles the primitive cell. At ζ = 0 the longitudinal modes have their shift for that direction.", "A negative frequency is an imaginary one.", "Our tests of these vibrations against measurement had no crystal with a partly filled 4f shell in the core.", "The remaining notes are on the crystal's structure and ground state.", "Dy is calculated as trivalent, with its 4f electrons held in the core, so their moment and levels are left out. Its PAW file is pslibrary's, regenerated with an added f projector that was set by agreement with VASP.", "The gap in r²SCAN is usually too narrow, but the 4f levels that are left out, above all Pr's and Tb's, can really lie inside a wide gap, and make the real one narrower still."], "caution": "Some of these results are doubtful; see the notes after them.", "values": {"has_imaginary_modes": true, "most_imaginary_frequency_cm-1": -80, "most_imaginary_at": "Γ", "highest_frequency_cm-1": 813, "optical_frequencies_at_gamma_cm-1": [-80, -80, -80, 87, 87, 87, 93, 93, 93, 165, 165, 165, 174, 174, 174, 291, 291, 291, 372, 372, 372, 518, 518, 518, 557, 557, 813], "frequencies_at_zone_boundary_cm-1": {"X": [-25, 68, 68, 73, 73, 74, 98, 98, 113, 128, 174, 174, 192, 192, 197, 199, 199, 213, 322, 322, 332, 332, 409, 411, 506, 506, 509, 565, 715, 793], "L": [73, 73, 73, 73, 77, 86, 90, 106, 106, 135, 135, 142, 173, 173, 174, 206, 239, 239, 306, 306, 342, 342, 398, 399, 539, 539, 543, 543, 747, 783]}, "dispersion_cm-1": {"(ζ, 0, 0)": {"ζ = 0": [-80, -80, -80, 0, 0, 0, 87, 87, 93, 93, 93, 118, 165, 165, 174, 174, 174, 249, 291, 291, 372, 372, 372, 379, 518, 518, 557, 557, 702, 813], "ζ = 1/2": [-59, 50, 50, 78, 78, 84, 93, 93, 102, 103, 103, 149, 171, 171, 195, 202, 202, 202, 301, 301, 357, 357, 392, 398, 513, 513, 541, 561, 716, 802], "ζ = 1": [-25, 68, 68, 73, 73, 74, 98, 98, 113, 128, 174, 174, 192, 192, 197, 199, 199, 213, 322, 322, 332, 332, 409, 411, 506, 506, 509, 565, 715, 793]}, "(ζ, ζ, 0)": {"ζ = 0": [-80, -80, -80, 0, 0, 0, 87, 87, 93, 93, 93, 118, 165, 165, 174, 174, 174, 249, 291, 291, 372, 372, 372, 379, 518, 518, 557, 557, 702, 813], "ζ = 1/2": [63, 64, 73, 78, 83, 89, 95, 102, 108, 116, 136, 155, 156, 189, 194, 203, 218, 242, 298, 305, 342, 349, 399, 402, 510, 536, 546, 552, 733, 789], "ζ = 1": [-25, 68, 68, 73, 73, 74, 98, 98, 113, 128, 174, 174, 192, 192, 197, 199, 199, 213, 322, 322, 332, 332, 409, 411, 506, 506, 509, 565, 715, 793]}, "(ζ, ζ, ζ)": {"ζ = 0": [-80, -80, -80, 0, 0, 0, 87, 87, 93, 93, 93, 118, 165, 165, 174, 174, 174, 249, 291, 291, 372, 372, 372, 379, 518, 518, 557, 557, 702, 813], "ζ = 1/4": [-23, 48, 48, 53, 53, 79, 86, 86, 92, 108, 108, 120, 164, 173, 173, 211, 211, 237, 291, 291, 362, 362, 384, 391, 525, 525, 553, 553, 720, 803], "ζ = 1/2": [73, 73, 73, 73, 77, 86, 90, 106, 106, 135, 135, 142, 173, 173, 174, 206, 239, 239, 306, 306, 342, 342, 398, 399, 539, 539, 543, 543, 747, 783]}}, "density_of_states": {"bin_width_cm-1": 50, "percent_of_modes": [1, 22, 12, 13, 10, 2, 10, 4, 4, 0, 10, 3, 0, 0, 3, 3, 0], "percent_imaginary": 1.0}, "mean_frequency_cm-1": null, "zero_point_energy_meV_per_atom": null, "vibrational_entropy_J_per_K_mol_atoms": null, "isochoric_heat_capacity_J_per_K_mol_atoms": null}, "structure": {"cell": {"a": 8.461}, "sites": [["Ba", "8c", 0.25, 0.25, 0.25], ["Dy", "4a", 0, 0, 0], ["Nb", "4b", 0.5, 0.5, 0.5], ["O", "24e", 0.2642, 0, 0]], "relaxed_in": "r²SCAN", "starting_structure": "a calculated one from the Materials Project"}, "ground_state": {"method": "r²SCAN", "program": "our DFT code", "energy_above_hull_meV_per_atom": 0, "magnetic_order_without_4f_moments": "none"}, "notes_on_the_results": {"notes": ["There are imaginary modes at 4 of the 8 wavevectors that were calculated. The lowest calculated mode is 80i cm⁻¹ at Γ. It has 100% of its kinetic energy on O. O moves furthest. So the crystal would distort at 0 K, unless zero-point motion prevents it. Heat can make such a structure stable, which harmonic phonons can't show.", "The optical frequencies at Γ are without the shift of the longitudinal modes, which takes none above the highest.", "The sums over the modes don't count as values, since they need every mode to be real. With every imaginary mode, which is 1.0% of all, taken as a real one of the same size, the sums over the zone give a mean frequency of 269 cm⁻¹, a zero-point energy of 50.1 meV per atom, and at 298 K an entropy of 28.1 and a heat capacity of 20.9 J/(K·mol of atoms). The lowest gap in the spectrum runs from 249 to 288 cm⁻¹."]}, "run_times": {"this_property": ["Our DFT code, r²SCAN single point, 13 runs: from 6 s (10 atoms, 4×4×4 k-mesh) to 22 s (20 atoms, 32 k-points) on 4 vCPUs (AMD EPYC), summing to 3.6 min.", "Our DFT code, r²SCAN single point, 25 runs (40 atoms, 16 k-points): 12 to 20 s each on 16 vCPUs (AMD EPYC), summing to 6.5 min.", "Our DFT code, r²SCAN DFPT permittivity and Born charges with their ground state (10 atoms, 4×4×4 k-mesh, 4×4×4 k-mesh for the field's response in a reduced basis, 8×8×8 k-mesh for the sum of the electric susceptibility): 78 s on 4 vCPUs (AMD EPYC).", "phonopy, phonon spectrum and thermal properties from given force constants (10 atoms): 4 s on 4 vCPUs (Intel Xeon).", "phonopy, phonon density of states from given force constants (10 atoms): 5 s on 4 vCPUs (Intel Xeon).", "phonopy, phonon dispersion from given force constants (10 atoms): 3 s on 4 vCPUs (Intel Xeon).", "Together these used 2.1 vCPU-hours."]}}